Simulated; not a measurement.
{"formula": "LaNi4Ge2", "space_group": "R-3m", "property": "optical response and colour of a metal", "method": {"name": "r²SCAN", "program": "dft", "known_error": "In our tests on 21 metals, its reflectance near 633 nm missed the measured one by 4 percentage points in the median, but by 19 to 28 in copper, TiN and AuAl₂, and in an earlier test by 38 in VN."}, "notes": ["The spectrum is that of independent particles, without local fields or spin–orbit coupling. The free electrons' damping isn't calculated, but taken as 0.1 eV. The transitions between bands are smeared by 0.1 eV, and their lifetimes, which would smooth peaks and dips, are left out.", "A reflectance is a flat surface's at normal incidence, and the colour is that of its mirror reflection in daylight. They and ε are means over polarisations. The film is free-standing and has that mean ε, and the sunlight is AM1.5G. The sphere is far smaller than the wavelength, and a value for a range is a mean over photon energy.", "r²SCAN misplaces the f levels of La, so the transitions from or to them are unreliable.", "The lowest plasmon is taken as the first energy at which ε₁ rises through zero with an ε₂ under 2, or under 5 if that zero is sharp. The strongest peak of energy loss can lie far higher. Over 8 eV ε₁ often grazes zero, so the plasmon can be many eV wide, and another zero could have counted. Its energy hasn't been tested against measurement."], "values": {"unscreened_plasma_energy_of_free_electrons_eV": 4.21, "least_unscreened_plasma_energy_over_polarisations_eV": 2.85, "polarisation_of_plasmon_and_onset": "across c", "lowest_plasmon_eV": 14.52, "interband_onset_eV": null, "reflectance_percent": {"450 nm": 47, "550 nm": 49, "633 nm": 55, "650 nm": 57}, "permittivity_at_633_nm": {"ε1": -4.0, "ε2": 14}, "interband_ε2": {"0.5 eV": 71, "0.75 eV": 39, "1 eV": 26, "1.25 eV": 26, "1.5 eV": 20, "2 eV": 14, "3 eV": 9.9, "5 eV": 7.0}, "plasmonic_quality_−ε1/ε2_at_633_nm": 0.29, "colour_CIELAB": {"L*": 76, "a*": 4, "b*": 3, "C*": 5}, "sunlight_absorbed_by_an_opaque_piece_percent": 41, "daylight_through_a_10_nm_film_percent": 33, "width_of_hyperbolic_range_eV": 0.0, "absorption_of_a_small_sphere_in_water_um2_per_um3": {"400 to 700 nm": 21, "700 to 1350 nm": 5.8}, "mean_interband_ε2_from_800_to_2500_nm": 32}, "structure": {"cell": {"a": 4.011, "c": 23.214}, "sites": [["La", "3a", 0, 0, 0], ["Ni", "6c", 0, 0, 0.1436], ["Ni", "6c", 0, 0, 0.4457], ["Ge", "6c", 0, 0, 0.2439]], "relaxed_in": "r²SCAN", "starting_structure": "a calculated one from the Alexandria database"}, "ground_state": {"method": "r²SCAN", "program": "dft", "energy_above_hull_meV_per_atom": 47, "magnetic_order": "none"}, "notes_on_the_results": {"notes": ["The free electrons' plasma energy is 4.21 eV (4.7 across c and 2.9 along c). The plasmon is given for light polarised across c, where the crystal conducts best. That polarisation's ε₁ first rises through zero at 3.88 eV, but with an ε₂ of 6.5 that is too damped to count as a plasmon. The lowest zero that is sharp, or has little loss, is the plasmon at 14.52 eV.", "Up to 8 eV, the mean ε₂ of the transitions between bands has a local peak of 8.0 at 5.4 eV. For light polarised across c, the ε₂ of the transitions between bands is already over 1 at 0.3 eV, the lowest energy that is looked at, so no onset is given. A clear window, in which it stays under 1 just above the plasmon, is looked for only where the plasmon lies under 5 eV.", "At 633 nm, depending on the polarisation, it reflects 58% across c and 51% along c, a contrast of 7 points.", "The absorption of a small sphere of it in water has no strong, clear peak between 0.5 and 5 eV, but rises to 52 μm² per μm³ by 5 eV. The sphere's plasmon needs ε₁ near −3.5 and a small ε₂.", "From 2.54 eV to 3.16 eV, ε₁ is negative for one polarisation and positive for another, and that is the widest of several such stretches. But to count as hyperbolic it has to be larger in size than ε₂ in both, and no such range is 0.05 eV wide. Within that stretch it comes nearest at 2.96 eV, where ε is −2.5 + 9.8i across c and 0.83 + 11i along c."]}, "run_times": {"this_property": ["r²SCAN single point with independent-particle optics (7 atoms, 578 k-points, 289-point k-mesh for the optics, 123 bands, k·p interpolation between the k-points): 1.9 min on 4 vCPUs (Intel Xeon)."]}}